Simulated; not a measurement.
{"formula": "BaSi", "space_group": "Cmcm", "property": "orbital make-up of the electronic states", "method": {"name": "r²SCAN, with Löwdin's projections of the states", "program": "our DFT code", "known_error": "In our tests on 61 crystals, our DFT code and VASP agreed within 0.05 eV on a centre and 1 point on a share nine times in ten, but another choice of orbitals often changes a share by 10 to 60% of itself, and typically moves a centre by 0.1 eV, or by 0.3 for an early metal's d and 0.7 for a metal's p."}, "notes": ["Our DFT code projects the states on free atoms' orbitals, made orthogonal by Löwdin's method, and our own script averages over energy, so counts and shares are approximate.", "A shell's centre is the mean energy of the middle 80% of its filled states, over all its element's atoms, and its marks are the means around their 10% and 90% points. Its count includes its share of the bonds, so a formally empty shell has one too.", "Energies are from the Fermi level, and states are counted down to −17 eV. A shell may have gaps between its marks, so its centre is a mean and needn't be a level. Weight in a distant band can pull a mark far out, and the centre too.", "Densities of states are of both spins, and are converged to about 5%, except beside narrow peaks and in dips. Those at the Fermi level are averaged over about 0.1 eV, so beside a steep edge they take in its tail.", "The rest of the states lies in shells that aren't named, such as most elements' outer s, or in no orbital, as between the atoms. Most metals' empty p shells aren't projected on, so their neighbours' counts and shares take in part of that weight.", "The empty d shell of Ba is projected on for the shares, and not for the counts.", "The d shell of Ba is wide enough to take in part of the neighbours' states, so its weight at the Fermi level can be too high.", "These states are calculated without spin–orbit coupling, which would split Ba 5p."], "caution": "The crystal's structure or ground state is in some doubt; see the notes after the results.", "structure": {"cell": {"a": 5.063, "b": 12.053, "c": 4.146}, "sites": [["Ba", "4c", 0, 0.1392, 0.25], ["Si", "4c", 0, 0.4425, 0.25]], "relaxed_in": "r²SCAN", "starting_structure": "a measured one from the Crystallography Open Database"}, "values": {"filled_shells": {"Ba 5p": {"electrons_per_atom": 6.0, "centre_eV": -14.14, "lower_mark_eV": -14.5, "upper_mark_eV": -13.7}, "Si 3p": {"electrons_per_atom": 3.6, "centre_eV": -2.37, "lower_mark_eV": -6.8, "upper_mark_eV": -0.8}}, "states_at_the_fermi_level_per_eV_per_atom": 0.24, "mean_states_per_eV_per_atom_in_ranges_from_the_fermi_level": {"−1.5 to 0 eV": 0.55, "−0.3 to 0 eV": 0.17, "0 to 0.3 eV": 0.37, "0 to 1.5 eV": 0.7}, "shares_at_the_fermi_level_percent": {"Ba 5d": 66, "Si 3p": 20, "the rest": 14}, "states_at_the_fermi_level_per_eV_per_atom_of_its_element": {"Ba 5d": 0.32, "Si 3p": 0.094}}, "ground_state": {"method": "r²SCAN", "program": "our DFT code", "energy_above_hull_meV_per_atom": 0, "magnetic_order": "none"}, "notes_on_the_results": {"notes": ["Within 1.5 eV of the Fermi level the density of states, per eV and atom and averaged over about 0.1 eV, is highest (1.15) at −1.30 eV. It stays above half of that from −1.63 to −0.98 eV. Within 1.5 eV of the Fermi level it is lowest (0.16) at −0.15 eV.", "The remaining notes are on the crystal's structure and ground state.", "Learned potentials relaxed some other structures of this formula and put them higher, and DFT didn't calculate them, so one may still be lower."]}, "run_times": {"this_property": ["Our DFT code, r²SCAN single point with density of states, 2 runs (4 atoms, 576 k-points, 3,136-point k-mesh for the density of states): 7 to 18 s each on 16 vCPUs.", "Of these, the runs added for the analysis of the shells used 4.8 vCPU-minutes.", "Of these, the runs added for the analysis of the Fermi level used 1.9 vCPU-minutes."]}}